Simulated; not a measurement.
{"formula": "RbKNaBr3", "space_group": "P2_1/m", "property": "band gap", "method": {"name": "HSE06, without phonons or spin–orbit coupling, but for the values that name the coupling", "program": "dft"}, "caution": "The crystal's structure or ground state is in some doubt; see the notes after the results.", "structure": {"cell": {"a": 7.956, "b": 4.498, "c": 11.653, "beta": 102.25}, "sites": [["Rb", "2e", 0.3484, 0.25, 0.3163], ["K", "2e", 0.7622, 0.25, 0.0523], ["Na", "2e", 0.1265, 0.25, 0.64], ["Br", "2e", -0.0474, 0.25, 0.8318], ["Br", "2e", 0.4417, 0.25, 0.8252], ["Br", "2e", 0.7727, 0.25, 0.4832]], "relaxed_in": "r²SCAN+rVV10", "starting_structure": "a calculated one from the Alexandria database"}, "values": {"band_gap_eV": 5.11, "gap_type": "direct", "valence_top_at": "Γ", "conduction_bottom_at": "Γ", "least_direct_gap_eV": 5.11, "band_gap_with_spin_orbit_eV": 5.03}, "ground_state": {"method": "r²SCAN+rVV10", "program": "dft", "energy_above_hull_meV_per_atom": 30, "band_gap_eV": 4.46, "magnetic_order": "none"}, "notes_on_the_results": {"notes": ["The gap with spin–orbit coupling is HSE06's, less the 0.08 eV that the coupling takes from the gap in r²SCAN on this structure.", "The remaining notes are on the crystal's structure and ground state.", "The crystal's relaxation moved far from the starting structure."], "on_the_method": {"known_error": "In our tests on ten ionic halides to which it gave 4 to 6 eV, HSE06 was 1.1 to 2.6 eV narrower than the measured band gap."}}, "run_times": {"this_property": ["HSE06 single point with band energies (12 atoms, 18 k-points, bands at 6 k-points): 7 s on 16 vCPUs (AMD EPYC).", "r²SCAN single point, 2 runs (12 atoms): 11 s (24 k-points) and 23 s (100 k-points) on 4 vCPUs (Intel Xeon).", "r²SCAN single point with band energies (12 atoms, 24 k-points, bands at 68 k-points): 9 s on 16 vCPUs (Intel Xeon).", "r²SCAN single point with band energies (12 atoms, 24 k-points, bands at 5 k-points): 15 s on 4 vCPUs (Intel Xeon).", "r²SCAN+SOC single point with band energies (12 atoms, 24 k-points, with a search for the band edges over many further k-points): 11 s on 16 vCPUs (Intel Xeon).", "Together these used 10 vCPU-minutes.", "Of these, the runs added for a study of the band edges with spin–orbit coupling (methods run: r²SCAN, r²SCAN+SOC) used 8.6 vCPU-minutes.", "A calculation may also rest on runs that weren't added for it."]}}